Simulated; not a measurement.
{"formula": "TlC3H2S", "space_group": "P-1", "property": "Seebeck coefficient against doping and temperature", "of": {"carriers": "electrons"}, "method": {"name": "Boltzmann equation at a constant relaxation time, on HSE06's bands with spin–orbit coupling, as our own script fitted them to its levels and r²SCAN's", "program": "The DFT code and BoltzTraP2 26.3.1", "known_error": "In our only tests with gaps over 1 eV in r²SCAN, on three oxides and TiCoSb, whose gaps reach 2.2 eV, it fell short of all 14 measured coefficients, typically by a third. Our checks add no k-points between the lines that a note describes, so a value can occasionally be off by several times what they show, above all where many bands cross near an edge, as in a supercell."}, "notes": ["Each mass is that of one parabolic band with as many electrons and the same conductivity or Seebeck coefficient.", "The values without an axis are for grains of all orientations side by side. In so low a symmetry the axes are the conductivity's principal ones, which are found anew at each doping and temperature.", "While one sign of carrier conducts, the coefficient depends on how the relaxation time changes with energy, and not on its length. The second set of values has scattering in proportion to the density of states, which in doped crystals missed measurements by more, nearly always falling short, and sometimes had the wrong sign.", "Doping only moves the Fermi level in the static crystal's bands, which is crude at 10²¹ per cm³. Phonon drag and polarons are left out, and whether the crystal can be so doped or so heated isn't calculated.", "The remaining notes are on the crystal's structure and ground state.", "The gap in r²SCAN is typically 20 to 30% too narrow, by our tests.", "With spin–orbit coupling a gap in r²SCAN is usually too narrow, so it needn't be nearer the real one than the gap without."], "structure": {"cell": {"a": 6.598, "b": 6.981, "c": 9.55, "alpha": 71.03, "beta": 86.77, "gamma": 89.52}, "sites": [["Tl", "2i", 0.0426, 0.1181, 0.1377], ["Tl", "2i", 0.4995, 0.384, 0.8578], ["C", "2i", 0.0182, 0.5187, 0.3473], ["C", "2i", 0.1168, 0.3611, 0.6], ["C", "2i", 0.1346, 0.3789, 0.4507], ["C", "2i", 0.3637, 0.8625, 0.5953], ["C", "2i", 0.3782, 0.8824, 0.4457], ["C", "2i", 0.4849, 0.9793, 0.6534], ["H", "2i", 0.2092, 0.2514, 0.6768], ["H", "2i", 0.2567, 0.7531, 0.6684], ["H", "2i", 0.2825, 0.7879, 0.4059], ["H", "2i", 0.2396, 0.2819, 0.4147], ["S", "2i", 0.0407, 0.5401, 0.1577], ["S", "2i", 0.4614, 0.9589, 0.8425]], "relaxed_in": "r²SCAN", "starting_structure": "a measured one from the Crystallography Open Database"}, "values": {"net_doping_per_cm3": [1e+18, 1e+19, 1e+20, 1e+21], "seebeck_coefficient_microvolt_per_K": {"300 K": [-456, -265, -129, -57], "600 K": [-606, -411, -235, -98], "900 K": [-684, -486, -295, -126]}, "seebeck_coefficient_with_scattering_by_density_of_states_microvolt_per_K": {"300 K": [-384, -193, -38, -37], "600 K": [-491, -295, -117, -48], "900 K": [-569, -372, -185, -66]}, "seebeck_coefficient_by_axis_microvolt_per_K": {"best conducting": {"300 K": [-465, -275, -142, -62], "600 K": [-625, -429, -252, -103], "900 K": [-696, -499, -306, -127]}, "second": {"300 K": [-447, -255, -106, -32], "600 K": [-565, -369, -189, -69], "900 K": [-636, -439, -250, -104]}, "third": {"300 K": [-434, -242, -98, -36], "600 K": [-568, -373, -200, -86], "900 K": [-663, -466, -280, -144]}}, "conductivity_over_relaxation_time_1e18_per_ohm_m_s": {"300 K": [0.044, 0.43, 3.8, 27], "600 K": [0.035, 0.35, 3.2, 25], "900 K": [0.029, 0.29, 2.8, 23]}, "conductivity_over_relaxation_time_by_axis_1e18_per_ohm_m_s": {"best conducting": {"300 K": [0.08, 0.8, 7.5, 65], "600 K": [0.072, 0.72, 7.0, 61], "900 K": [0.064, 0.64, 6.3, 56]}, "second": {"300 K": [0.031, 0.3, 2.4, 9.1], "600 K": [0.02, 0.2, 1.7, 8.3], "900 K": [0.014, 0.13, 1.2, 7.5]}, "third": {"300 K": [0.02, 0.19, 1.4, 5.4], "600 K": [0.012, 0.12, 1.0, 5.4], "900 K": [0.0088, 0.088, 0.81, 5.6]}}, "fermi_level_above_the_conduction_band_bottom_eV": {"300 K": [-0.07, 0.0, 0.09, 0.24], "600 K": [-0.21, -0.09, 0.04, 0.23], "900 K": [-0.4, -0.22, -0.03, 0.21]}, "conductivity_mass_in_electron_masses": {"300 K": [0.64, 0.65, 0.75, 1.1], "600 K": [0.81, 0.81, 0.87, 1.1], "900 K": [0.98, 0.98, 1.0, 1.2]}, "seebeck_mass_in_electron_masses": {"300 K": [0.75, 0.77, 1.1, 1.9], "600 K": [1.2, 1.2, 1.4, 1.8], "900 K": [1.5, 1.5, 1.5, 1.6]}, "highest_power_factor_over_relaxation_time_1e10_W_per_m_K2_s": {"300 K": 11, "600 K": 27, "900 K": 39}, "doping_at_that_power_factor_per_cm3": {"300 K": 5e+20, "600 K": 5e+20, "900 K": 6e+20}, "seebeck_coefficient_at_that_power_factor_microvolt_per_K": {"300 K": -87, "600 K": -134, "900 K": -162}, "with_a_coefficient_of_at_least_100_microvolt_per_K": {"highest_power_factor_over_relaxation_time_1e10_W_per_m_K2_s": {"300 K": 10}, "doping_at_that_power_factor_per_cm3": {"300 K": 3e+20}, "seebeck_coefficient_at_that_power_factor_microvolt_per_K": {"300 K": -101}}, "gap_of_these_bands_eV": 2.11}, "ground_state": {"method": "r²SCAN", "program": "dft", "energy_above_hull_meV_per_atom": 143, "magnetic_order": "none"}, "notes_on_the_results": {"notes": ["The bands are r²SCAN's, corrected by a fit to HSE06's own levels at 37 k-points. Near the edges the fit misses a point that is left out of it by about 2 meV, on average.", "The bands have a gap of 2.11 eV, against a gap of 1.70 eV in r²SCAN with spin–orbit coupling.", "Within 0.3 eV of their bottom, the conduction bands have minima at the zone-boundary point k = (0.5, −0.5, 0) (one valley), at a point near k = (0.02, 0.47, 0.31) (2 valleys, 0.14 eV higher) and at the zone-boundary point k = (0.5, −0.5, 0) (one valley, 0.19 eV higher). Here k is in the reciprocal axes of the conventional cell. Valleys with a barrier of under 15 meV between them count as one. Where two bands cross, the interpolation can make the crossing look like a valley.", "The sums count the calculated bands' states within 1.2 eV of the band edges, with BoltzTraP2's limit on the Fermi function's argument (fd._FD_XMAX) set to 60. For the second set, our script finds the mean squared velocity at each energy in bins of 0.005 meV, on up to eight randomly shifted k-meshes.", "BoltzTraP2 interpolated the bands from 1,124 k-points that symmetry leaves distinct, and misses further points near the edges by about 1 meV. The crystal's lattice planes lie up to 9.0 Å apart, so each k-point near a band edge was put on a line of 16 across the zone, at right angles to those planes. As a check, the sums were repeated with lines of half as many, and with a Fourier series that is smoother from one line to the next, each time with other random shifts. That changes the given tables of Seebeck coefficients and conductivities by 3% or less, with a coefficient's size taken as at least 86 μV/K and at most 500.", "The highest power factor is sought among the dopings of 10¹⁷ to 10²¹ per cm³ that give the coefficient the carriers' own sign, and leave the Fermi level within 0.5 eV of the gap. At 300 K its coefficient is under 100 μV/K in size, so the carriers' own conduction of heat would leave a poor thermoelectric."]}, "run_times": {"this_property": ["r²SCAN+SOC single point with band energies, 7 runs (28 atoms, 24 k-points): from 17 s (bands at 7 k-points) to 69 s (bands at 99 k-points) on 16 vCPUs (AMD EPYC), summing to 5.4 min.", "Gaussian-process model of a hybrid's correction to the bands, 3 runs: 2 s each on 4 vCPUs (Intel Xeon), summing to 6 s.", "HSE06+SOC single point with band energies, 2 runs (28 atoms, 12 k-points, light settings): 83 s (bands at 12 k-points) and 85 s (bands at 18 k-points) on 32 vCPUs (AMD EPYC).", "r²SCAN+SOC single point with band energies, 7 runs (28 atoms, 24 k-points): from 54 s to 3.4 min (both of those: bands at 104 k-points) on 16 vCPUs (Intel Xeon), summing to 15 min.", "BoltzTraP2, band interpolation and Boltzmann transport, 3 runs (28 atoms, 11 bands): from 15 s (720 irreducible k-points) to 19 s (1,124 irreducible k-points) on 4 vCPUs (AMD EPYC), summing to 53 s.", "BoltzTraP2, band interpolation and search for valleys (28 atoms, 11 bands, 405 irreducible k-points): 5 s on 4 vCPUs (AMD EPYC).", "Together these used 7.0 vCPU-hours."]}}